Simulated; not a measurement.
{"formula": "C15H10BrClO3S", "space_group": "P-1", "property": "orbital make-up of the electronic states", "method": {"name": "r²SCAN+rVV10, with Löwdin's projections of the states", "program": "our DFT code", "known_error": "In our tests on 61 crystals, our DFT code and VASP agreed within 0.05 eV on a centre and 1 point on a share nine times in ten, but another choice of orbitals often changes a share by 10 to 60% of itself, and typically moves a centre by 0.1 eV, or by 0.3 for an early metal's d and 0.7 for a metal's p."}, "notes": ["Our DFT code projects the states on free atoms' orbitals, made orthogonal by Löwdin's method, and our own script averages over energy, so counts and shares are approximate.", "A shell's centre is the mean energy of the middle 80% of its filled states, over all its element's atoms, and its marks are the means around their 10% and 90% points. Its count includes its share of the bonds, so a formally empty shell has one too.", "Energies are from the valence-band top, and states are counted down to −12 eV. A shell may have gaps between its marks, so its centre is a mean and needn't be a level. Weight in a distant band can pull a mark far out, and the centre too.", "The shares of the highest filled and the lowest empty state are means over any states that are degenerate with them. Those within 0.3 eV can differ, since a flatter band nearby can outweigh that state.", "The rest of the states lies in shells that aren't named, such as most elements' outer s, or in no orbital, as between the atoms.", "These states are calculated without spin–orbit coupling, which would split Br 4p.", "The remaining notes are on the crystal's structure and ground state.", "In a crystal of molecules, the gap in r²SCAN+rVV10 was typically 35 to 45% narrower than by G₀W₀ in our tests."], "caution": "Some of these results are doubtful; see the notes after them.", "structure": {"cell": {"a": 7.007, "b": 10.287, "c": 10.934, "alpha": 70.04, "beta": 88.68, "gamma": 70.66}, "sites": [["C", "2i", 0.1138, 0.384, 0.2936], ["C", "2i", 0.1168, 0.1606, 0.8685], ["C", "2i", 0.1552, 0.1277, 0.7553], ["C", "2i", 0.1772, 0.4251, 0.3898], ["C", "2i", 0.1763, 0.4226, 0.1686], ["C", "2i", 0.2037, 0.0474, -0.0151], ["C", "2i", 0.2768, 0.9862, 0.7629], ["C", "2i", 0.297, 0.9088, 0.333], ["C", "2i", 0.2981, 0.9226, 0.1947], ["C", "2i", 0.3069, 0.5059, 0.3608], ["C", "2i", 0.3066, 0.5032, 0.1399], ["C", "2i", 0.3271, 0.9055, -0.0063], ["C", "2i", 0.3655, 0.8729, 0.8799], ["C", "2i", 0.3723, 0.5434, 0.2364], ["C", "2i", 0.3874, 0.8269, 0.1314], ["H", "2i", 0.0272, 0.2703, 0.865], ["H", "2i", 0.0935, 0.2121, 0.6606], ["H", "2i", 0.1292, 0.3936, 0.487], ["H", "2i", 0.1269, 0.3892, 0.0947], ["H", "2i", 0.1479, 0.9108, 0.3662], ["H", "2i", 0.3243, 1.0025, 0.3446], ["H", "2i", 0.3576, 0.5374, 0.4357], ["H", "2i", 0.3561, 0.5333, 0.0429], ["H", "2i", 0.4132, 0.807, 0.3934], ["H", "2i", 0.4617, 0.7654, 0.8819], ["O", "2i", 0.1866, 0.0568, 0.1069], ["O", "2i", 0.339, 0.393, 0.8989], ["O", "2i", 0.3594, 0.3788, 0.6748], ["S", "2i", 0.4585, 0.3565, 0.7982], ["Br", "2i", 0.0588, 0.7292, 0.6655], ["Cl", "2i", 0.3228, 0.9517, 0.6178]], "relaxed_in": "r²SCAN+rVV10", "starting_structure": "a measured one from the Crystallography Open Database"}, "values": {"filled_shells": {"C 2p": {"electrons_per_atom": 2.7, "centre_eV": -4.9, "lower_mark_eV": -9.3, "upper_mark_eV": -1.1}, "H 1s": {"electrons_per_atom": 0.7, "centre_eV": -5.7, "lower_mark_eV": -9.7, "upper_mark_eV": -3.4}, "O 2p": {"electrons_per_atom": 4.6, "centre_eV": -4.09, "lower_mark_eV": -7.9, "upper_mark_eV": -2.0}, "S 3p": {"electrons_per_atom": 1.6, "centre_eV": -7.35, "lower_mark_eV": -10.3, "upper_mark_eV": -4.9}, "Br 4p": {"electrons_per_atom": 5.0, "centre_eV": -2.25, "lower_mark_eV": -5.4, "upper_mark_eV": -0.8}, "Cl 3p": {"electrons_per_atom": 5.1, "centre_eV": -3.2, "lower_mark_eV": -6.5, "upper_mark_eV": -1.4}}, "shares_within_0.3_eV_of_the_valence_band_top_percent": {"C 2p": 84, "Cl 3p": 7, "O 2p": 4, "Br 4p": 2, "H 1s": 2, "the rest": 1}, "shares_within_0.3_eV_of_the_conduction_band_bottom_percent": {"C 2p": 78, "O 2p": 5, "S 3p": 4, "H 1s": 3, "Br 4p": 2, "the rest": 8}, "shares_of_the_highest_filled_state_percent": {"C 2p": 85, "Cl 3p": 11, "H 1s": 2, "Br 4p": 1, "the rest": 1}, "shares_of_the_lowest_empty_state_percent": {"C 2p": 77, "O 2p": 5, "S 3p": 4, "H 1s": 3, "Br 4p": 2, "the rest": 9}}, "ground_state": {"method": "r²SCAN+rVV10", "program": "our DFT code", "energy_above_hull_meV_per_atom": 271, "magnetic_order": "none"}, "notes_on_the_results": {"notes": ["What a shell has below the lowest energy that is counted, as in the 2s bands of N, O and F, is left out, so its count can be short. That limit may run through a band here, so the marks and centres of S 3p may depend on it."]}, "run_times": {"this_property": ["Our DFT code, r²SCAN+rVV10 single point with density of states (62 atoms, 36 k-points, 324-point k-mesh for the density of states): 4.6 min on 16 vCPUs (Intel Xeon)."]}}